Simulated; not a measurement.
{"series": "Capture at the levels of Ni_Hf in hafnon, HfSiO₄", "what_changes": "the charge", "about": "These values are gathered from the members' own records, and the series may have further members that aren't given here. A pair of members is compared in the methods that have both. The methods disagree on it if two put it in opposite orders, each by more than any stated margin, and it's otherwise too close to tell if one is within that margin. Signs are counted likewise. A percentage is null where the mean size is within the margin. Agreement between methods doesn't show that they're right.", "quantities": [{"quantity": "the level above the valence band, in eV", "methods_and_checks": ["DFT, in supercells of 120 to 224 sites, with the screened hybrid HSE06, r²SCAN with 1/ε∞ of exact exchange (DD-r²SCAN), the middle-range hybrid HISS and plain r²SCAN. Each has its own band edges and its own curves, along the line between the two charges' minima. A small v is a vacancy. HSE06's levels passed their lab check, missing 55 measured ones, mostly in Si, Ge and GaN, by 0.13 eV on average (10% of the gap), while HISS's and r²SCAN's failed it. HSE06's differences within a host missed by 0.14 eV, nearly their own mean size, its only three in oxides were about 0.4 eV too shallow, and no gate oxide or silicon nitride was checked."], "members": [{"member": "(+1/0)", "HSE06": 0.97, "DD-r²SCAN": 1.39, "HISS": 1.17, "r²SCAN": 0.61}, {"member": "(0/-1)", "note": "Its own record has further notes. It's outside the gap in r²SCAN.", "HSE06": 1.06, "DD-r²SCAN": 1.85, "HISS": 1.99, "r²SCAN": -0.44}, {"member": "(-1/-2)", "note": "Its own record has further notes.", "HSE06": 1.65, "DD-r²SCAN": 2.07, "HISS": 1.85, "r²SCAN": 1.31}, {"member": "(-2/-3)", "note": "Its own record has further notes.", "HSE06": 6.6, "DD-r²SCAN": 7.87, "HISS": 7.25, "r²SCAN": 5.81}], "agreement": {"margin": 0.03, "all methods": {"on_each_member's_sign": {"agree": 3}, "on_each_pair's_order": {"agree": 4}}, "DD-r²SCAN against HSE06": {"on_each_member's_sign": {"agree": 4, "disagree": 0}, "on_each_pair's_order": {"agree": 6, "disagree": 0}, "mean_difference": 0.725, "mean_absolute_difference_as_percent_of_the_mean_size": 28.2, "mean_absolute_difference_in_changes_between_members_as_percent_of_their_mean_size": 16.7}, "HISS against HSE06": {"on_each_member's_sign": {"agree": 4, "disagree": 0}, "on_each_pair's_order": {"agree": 5}, "mean_difference": 0.495, "mean_absolute_difference_as_percent_of_the_mean_size": 19.3, "mean_absolute_difference_in_changes_between_members_as_percent_of_their_mean_size": 15.1}, "r²SCAN against HSE06": {"on_each_member's_sign": {"agree": 3}, "on_each_pair's_order": {"agree": 5}, "mean_difference": -0.747, "mean_absolute_difference_as_percent_of_the_mean_size": 29.1, "mean_absolute_difference_in_changes_between_members_as_percent_of_their_mean_size": 22.4}}}, {"quantity": "the mean of the two charges' relaxation energies, in eV", "methods_and_checks": ["DFT, in supercells of 120 to 224 sites, with the screened hybrid HSE06, r²SCAN with 1/ε∞ of exact exchange (DD-r²SCAN), the middle-range hybrid HISS and plain r²SCAN. Each has its own band edges and its own curves, along the line between the two charges' minima. A small v is a vacancy. These missed their lab check: 20 in HSE06, mostly in GaN, were too large by 0.17 eV on average (53% of their mean), as an offset and not a factor, though changes within a host were good to 28%."], "members": [{"member": "(+1/0)", "note": "r²SCAN's rests on an extended curve.", "HSE06": 0.92, "HISS": 1.01, "r²SCAN": 0.75}, {"member": "(0/-1)", "note": "Its own record has further notes.", "DD-r²SCAN": 3.29, "HISS": 3.6}, {"member": "(-1/-2)", "note": "Its own record has further notes.", "HSE06": 0.95, "DD-r²SCAN": 0.91, "HISS": 0.94, "r²SCAN": 0.88}, {"member": "(-2/-3)", "note": "Its own record has further notes. r²SCAN's rests on an extended curve.", "HSE06": 1.1, "DD-r²SCAN": 1.12, "HISS": 1.17, "r²SCAN": 0.9}]}, {"quantity": "the classical barrier to capturing a hole, in eV, where the level is in the gap and the curves give one under 2.5", "methods_and_checks": ["DFT, in supercells of 120 to 224 sites, with the screened hybrid HSE06, r²SCAN with 1/ε∞ of exact exchange (DD-r²SCAN), the middle-range hybrid HISS and plain r²SCAN. Each has its own band edges and its own curves, along the line between the two charges' minima. A small v is a vacancy. These missed their lab check: half of 16 in HSE06 were 0.12 to 2.3 eV where the measured activation energy is under 0.09, so a high one doesn't show that the real capture is slow."], "members": [{"member": "(+1/0)", "note": "r²SCAN's rests on an extended curve.", "HSE06": 0.0, "DD-r²SCAN": 0.05, "HISS": 0.01, "r²SCAN": 0.0}, {"member": "(0/-1)", "note": "Its own record has further notes."}, {"member": "(-1/-2)", "note": "Its own record has further notes. DD-r²SCAN's and r²SCAN's rest on an extended curve."}, {"member": "(-2/-3)", "note": "Its own record has further notes. HSE06's is over 2.5."}]}]}